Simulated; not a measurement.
{"property": "capture of carriers at a defect's level", "host": "wurtzite GaN", "formula": "GaN", "space_group": "P6_3mc", "defect": "Al on a site of Ga next to an interstitial N", "symbol": "Al_Ga–N_i", "level": "(+1/0)", "series": ["Capture at the levels of Al_Ga–N_i in wurtzite GaN", "Capture at the (+1/0) level of Al_Ga in wurtzite GaN, alone and with a neighbouring defect", "Capture at the (+1/0) level of N_i in wurtzite GaN, alone and with a neighbouring defect"], "method": "Every value is calculated by DFT, and not measured, in our plane-wave PAW DFT code. Each is under its method's name: the screened hybrid HSE06; DD-r²SCAN, which is r²SCAN with a share of 1/ε∞ = 0.184 of unscreened exact exchange; the middle-range hybrid HISS; or plain r²SCAN, whose gap is too narrow. The cell has 156 sites, on r²SCAN's lattice, with one mean-value k-point and smooth cutoffs centred on 480 eV (HSE06 and HISS) and 510 eV (DD-r²SCAN and r²SCAN). Each charge's start came from a search of many sites, shapes and spins in r²SCAN and HSE06, on an earlier build. HSE06 relaxed those starts. To find two states that a downhill path joins, one charge's structure is then given the other charge and relaxed. Each method relaxed both states at those spins, and followed each along the line through the minima, with closed shells kept unpolarised. Lower electronic states were searched for at both minima's structures, and not at the other points. The points take a looser SCF tolerance than the default, which moved a test's energy by under 0.2 meV. Where the carrier leaves its orbital on the defect, the difference of the two curves is extended as a straight line. Levels have Kumagai and Oba's correction (Phys. Rev. B 89, 195205), and count from that method's own band edges. The ions beyond the cell are added, as a second vibration that a point charge displaces, to the relaxation energies, Huang–Rhys factors, light, barriers and cross-sections. Cross-sections follow Alkauskas, Yan and Van de Walle (Phys. Rev. B 90, 075202), on each method's anharmonic curves. All take HSE06's electron–phonon coupling with the bands within 26 meV of the edge, uncorrected for the cell's charge, and a point charge's Sommerfeld factor at HSE06's harmonic mean mass. That analysis is by our own code. There is no spin–orbit coupling, dispersion term, vibrational entropy or narrowing of the gap by vibrations.", "lab_check": {"result": "This kind missed most of the marks that were set before it was compared with measurements. Only its levels passed. The figures are HSE06's, mostly for Si, Ge and GaN, and no gate oxide or silicon nitride was checked.", "levels": "Passed in HSE06 and DD-r²SCAN, and missed in the other two. 55 of 57 were found, and missed by 0.13 eV on average (10% of the gap), and by up to 0.67. DD-r²SCAN's missed by 0.13, HISS's by 0.18 and r²SCAN's by 0.28. Differences within a host missed by 0.14 eV, which is 90% of their mean size, though those over 0.2 eV had the right sign in 93% of pairs. The only three in oxides (Ga₂O₃ and ZnO) were all about 0.4 eV too shallow (34 to 71% of their depth). HSE06's gaps of GaN and AlN are 8% too narrow, and the other hybrids' 5 to 16% too wide. Oxides' gaps may be further off.", "relaxation_energies": "Missed. 20 were too large by 0.17 eV on average (53% of the measured mean), as an offset and not a factor, and the other hybrids' were larger still. In GaN about 0.07 eV of that comes from how the measured ones are defined. Changes within a host were good to 28%, and those over 0.1 eV had the right sign in 96% of pairs. Ten phonon energies were 37% too low, largely as they leave out the ions beyond the cell.", "light": "Missed. All 16 energies were too low, by 0.45 eV on average (17%; DD-r²SCAN's missed by 12% and HISS's by 11%) and by up to 1.3 in ZnO, though changes over 0.2 eV within a host all had the right sign. Ten widths in GaN were within 11% on average, but their order was unreliable.", "cross_sections": "Missed badly. 30 of 44 got a value. The 16 that release under three times their relaxation energy were off by a median factor of 10, and by up to 10⁵. The other 14 were off by a median factor of about 6,000, and by up to 10¹⁰ or more, nearly all too low, as were all 7 at attractive centres.", "barriers": "Missed. The cross-sections' own had a value for only 11, which missed by 0.02 eV on average, or as much as their size. Of the 16 classical barriers on the curves, 8 were under 0.1 eV, and the rest were 0.12 to 2.3 eV. So a high barrier or a small cross-section here doesn't show that the real capture is slow."}, "known_error": "A random sample, of 69 levels of 25 defects, was repeated in HSE06 in a cell about twice as large, at one k-point. In gaps over 2 eV the levels moved by 0.3% of the gap on average, the relaxation energies by 1.5% of their mean and the barriers by 5% of theirs. In narrower gaps those were 1.3%, 7% and 27%, the last mostly in a few cases. Cross-sections typically moved under twofold, but at worst by over 10⁵ (in Ge). By the later, fuller set of those repeats, about one in nine distances between the minima, and one in seven Huang–Rhys factors, moved by 10% or more. Searching 26 crossings in all coordinates changed their barriers by about 20% of their mean, and lowered 5 by over 0.1 eV. In a small cell, VASP's HSE06 repeated 172 sums of the two relaxation energies to 0.3% of their mean in the wider gaps, and to 0.5% in the narrower. In one more it ended in another electronic state, and was 55% higher. A barrier that rests on an extended curve is rough. Searching 61 defects again, with three times the random moves, found a lower state at 7 of their 183 stable charges (4%).", "definitions": "Q is the mass-weighted distance along the straight line from the higher charge's minimum (x = 0) to the lower's (x = 1). A charge's relaxation energy is its energy at the other's structure above its own minimum. Its phonon energy is from the cell's curvature along Q about that minimum, and its Huang–Rhys factor counts the phonons in its relaxation. A barrier on the curves is the least classical energy at which the two states meet, with the carrier at its band's edge. Tunnelling or a crossing off the line can make a real activation energy far lower, and a repulsive centre's field adds to it. Marcus's is (released − λ)²/4λ, for the mean relaxation energy λ, where the two are within twofold. A capture is inverted if it releases more than the final charge's relaxation energy. Light's energies are vertical ones, between the level and that band's edge. They're given where they lie in the gap and both charges keep the carrier on the defect, and don't show that it glows. A width is at half height, for a Gaussian. It takes one vibration along the line for all those in the cell, and so is narrower than they would give wherever soft and stiff ones both take part. A cross-section is for direct capture by many phonons alone, into one final structure, and is the coefficient over √(3kT/m), with the density-of-states mass. It leaves out capture through excited or hydrogen-like states, other vibrations, Auger capture and light, so a real one can be far larger. The carrier is taken to be in its band, though many oxides trap holes by themselves. A host's atom between the sites, with an empty site beside it, has sometimes just swung aside by about 1 Å, with its bonds whole. A small v is a vacancy.", "band_gap_eV": {"HSE06": 3.21, "DD-r²SCAN": 3.69, "HISS": 4.06, "r²SCAN": 2.36}, "level_above_valence_band_eV": {"HSE06": 1.93, "DD-r²SCAN": 2.2, "HISS": 2.29, "r²SCAN": 1.41}, "distance_between_the_minima_u½Å": {"HSE06": 1.62, "DD-r²SCAN": 1.38, "HISS": 1.41, "r²SCAN": 1.56}, "longest_move_of_an_atom_Å": {"HSE06": 0.1, "DD-r²SCAN": 0.09, "HISS": 0.1, "r²SCAN": 0.09}, "part_of_each_relaxation_energy_from_ions_beyond_the_cell_eV": 0.14, "states": [{"charge": 1, "net_spin_μB": 2, "structure_in_HSE06": "One Al lies 0.35 Å from a 4-fold site of Ga, with 4 N at 1.85 to 1.91 Å. One N lies 0.65 Å from a 4-fold site of N, with 1 N at 1.26 Å, 1 Al at 1.91 Å and 1 Ga at 1.98 Å. Those two atoms are 1.91 Å apart. Of the host's other atoms, these have drawn apart: Ga–N from 1.95 to 2.68 Å.", "relaxation_energy_eV": {"HSE06": 0.81, "DD-r²SCAN": 0.79, "HISS": 0.85, "r²SCAN": 0.73}, "phonon_energy_meV": {"HSE06": 46, "DD-r²SCAN": 53, "HISS": 54, "r²SCAN": 45}, "Huang_Rhys_factor": {"HSE06": 16.0, "DD-r²SCAN": 14.0, "HISS": 15.0, "r²SCAN": 15.0}}, {"charge": 0, "net_spin_μB": 1, "structure_in_HSE06": "One Al lies on a 4-fold site of Ga, with 4 N at 1.81 to 1.90 Å. One N lies 0.70 Å from a 4-fold site of N, with 1 N at 1.33 Å, 1 Al at 1.81 Å and 1 Ga at 1.88 Å. Those two atoms are 1.81 Å apart. Of the host's other atoms, these have drawn apart: Ga–N from 1.95 to 2.65 Å.", "relaxation_energy_eV": {"HSE06": 0.82, "DD-r²SCAN": 0.83, "HISS": 0.89, "r²SCAN": 0.75}, "phonon_energy_meV": {"HSE06": 48, "DD-r²SCAN": 56, "HISS": 57, "r²SCAN": 47}, "Huang_Rhys_factor": {"HSE06": 16.0, "DD-r²SCAN": 14.0, "HISS": 15.0, "r²SCAN": 14.0}}], "electron_capture": {"reaction": "Al_Ga–N_i(+1) + e⁻ → Al_Ga–N_i(0)", "centre": "attractive", "energy_released_eV": {"HSE06": 1.29, "DD-r²SCAN": 1.49, "HISS": 1.76, "r²SCAN": 0.95}, "barrier_on_the_curves_eV": {"HSE06": 0.07, "r²SCAN": 0.02}, "Marcus's_barrier_eV": {"HSE06": 0.07, "DD-r²SCAN": 0.14, "HISS": 0.23, "r²SCAN": 0.02}, "emitted_light_eV": {"HSE06": 0.47, "DD-r²SCAN": 0.66, "HISS": 0.88, "r²SCAN": 0.21}, "its_width_at_0_K_eV": {"DD-r²SCAN": 0.53, "HISS": 0.55}, "absorbed_light_that_frees_the_carrier_eV": {"HSE06": 2.1, "DD-r²SCAN": 2.29, "HISS": 2.62, "r²SCAN": 1.69}, "doubts_on_the_cross_section": "With the coupling at Al_Ga–N_i(+1) instead, HSE06 gives 1.9e-20 cm².", "direct_multiphonon_cross_section_at_300_K_cm²": {"HSE06": 1.4e-14, "DD-r²SCAN": 3.2e-15, "HISS": 6.2e-16, "r²SCAN": 5e-14}, "its_range_among_the_hybrids_in_decades": 1.4, "in_HSE06": {"coupling_eV_per_u½Å": 0.056, "coupling_taken_at": "Al_Ga–N_i(0)", "Sommerfeld_factor_at_300_K": 7.4, "coefficient_at_300_K_cm³_per_s": 3.8e-07, "cross_section_cm²": {"150 K": 2.1e-14, "450 K": 1.3e-14}, "its_activation_energy_near_300_K_eV": -0.01}}, "hole_capture": {"reaction": "Al_Ga–N_i(0) + h⁺ → Al_Ga–N_i(+1)", "centre": "neutral", "energy_released_eV": {"HSE06": 1.93, "DD-r²SCAN": 2.2, "HISS": 2.29, "r²SCAN": 1.41}, "Marcus's_barrier_eV": {"HSE06": 0.38, "DD-r²SCAN": 0.59, "HISS": 0.58, "r²SCAN": 0.15}, "emitted_light_eV": {"HSE06": 1.12, "DD-r²SCAN": 1.41, "HISS": 1.44, "r²SCAN": 0.68}, "its_width_at_0_K_eV": {"HSE06": 0.49, "DD-r²SCAN": 0.51, "HISS": 0.53, "r²SCAN": 0.46}, "absorbed_light_that_frees_the_carrier_eV": {"HSE06": 2.74, "DD-r²SCAN": 3.03, "HISS": 3.18, "r²SCAN": 2.16}, "direct_multiphonon_cross_section_at_300_K_cm²": {"HSE06": 1.2e-19, "DD-r²SCAN": 1.8e-21, "HISS": 2.6e-21, "r²SCAN": 1.5e-17}, "its_range_among_the_hybrids_in_decades": 1.8, "in_HSE06": {"coupling_eV_per_u½Å": 0.0087, "coupling_taken_at": "Al_Ga–N_i(+1)", "Sommerfeld_factor_at_300_K": 1.0, "coefficient_at_300_K_cm³_per_s": 1.2e-12, "cross_section_cm²": {"150 K": 5.6e-20, "450 K": 3.5e-19}, "its_activation_energy_near_300_K_eV": 0.06}}, "agreement_between_methods": {"the_level_lies": {"in the gap's upper half": "HSE06, DD-r²SCAN, HISS and r²SCAN"}, "the_lower_barrier_on_the_curves_is": {"the electron's": "HSE06, DD-r²SCAN, HISS and r²SCAN"}, "the_electron's_capture_is": {"inverted": "HSE06, DD-r²SCAN, HISS and r²SCAN"}, "the_hole's_capture_is": {"inverted": "HSE06, DD-r²SCAN, HISS and r²SCAN"}, "range_of_λ_among_the_hybrids_as_percent_of_its_mean": 7}, "atoms_in_HSE06": {"orbital_that_takes_the_carrier": "By Löwdin's projections at x = 0.5 and one k-point, which can make like atoms differ, it has 52% on N1 (mostly p) and 20% on N2 (mostly p), and 2% on the half of the atoms that is furthest from the defect.", "bonds_and_near_distances_that_change_most_Å_from_+1_to_0": ["Ga1–N1 1.979 → 1.877", "Al1–N1 1.906 → 1.807", "N2–Ga3 1.962 → 1.879", "N2–Ga2 1.962 → 1.883", "N2–N1 1.257 → 1.335", "N5–Al1 1.865 → 1.900"], "columns": "atom | place at x = 0, in Å from the defect's middle | move to x = 1, in Å | moments at x = 0 and 1, in μB | Bader charges likewise", "nearest_atoms": ["Al1 | -0.17 0.10 -0.93 | 0.00 -0.04 0.09 | 0.07 0.04 | 2.48 2.48", "N1 | 0.17 -0.10 0.93 | 0.01 -0.09 -0.02 | 0.73 0.26 | -0.79 -1.16", "N2 | -0.70 0.40 1.68 | -0.02 0.00 0.01 | 0.73 0.48 | -0.69 -0.88", "N3 | 1.40 -0.81 -1.33 | 0.01 -0.01 -0.02 | 0.01 0.01 | -1.88 -1.87", "N4 | -1.80 -0.76 -1.25 | -0.02 0.00 -0.02 | 0.01 0.00 | -1.89 -1.88", "N5 | -0.24 1.94 -1.24 | 0.00 -0.03 0.00 | 0.01 0.00 | -1.89 -1.88", "Ga1 | 1.60 -0.93 2.02 | -0.03 0.05 -0.05 | 0.06 0.04 | 1.69 1.70", "Ga2 | -0.30 2.27 2.13 | 0.01 -0.09 0.01 | 0.06 0.02 | 1.70 1.69", "Ga3 | -2.12 -0.87 2.13 | 0.03 0.06 -0.05 | 0.06 0.02 | 1.70 1.70"]}, "curves_in_HSE06": {"columns": "x | Q in u½Å | the cell's energy in eV above its own minimum, of Al_Ga–N_i(+1) | of Al_Ga–N_i(0). Brackets mark a point that the curve leaves out, as one charge's electrons are changing their state there or before it, and a dash one that wasn't obtained.", "points": ["-1.99 | -3.23 | 2.595 | –", "-1.46 | -2.36 | 1.398 | –", "-0.95 | -1.54 | 0.598 | (2.365)", "-0.46 | -0.74 | 0.139 | 1.384", "0.00 | 0.00 | 0.000 | 0.672", "0.25 | 0.40 | 0.041 | 0.385", "0.50 | 0.81 | 0.166 | 0.174", "0.75 | 1.21 | 0.374 | 0.044", "1.00 | 1.62 | 0.666 | 0.000", "1.45 | 2.34 | 1.392 | 0.146", "1.90 | 3.08 | 2.393 | 0.607", "2.36 | 3.82 | (3.518) | 1.406", "2.83 | 4.59 | – | 2.605"]}, "host_crystal": {"primitive_cell_Å": ["3.1839 0.0000 0.0000", "-1.5920 2.7574 0.0000", "0.0000 0.0000 5.1846"], "supercell_matrix": [[3, -1, 1], [-2, -3, 2], [1, -2, -2]], "nearest_image_Å": 12.6, "means_over_directions_in_r²SCAN": {"optical_permittivity": 5.43, "static_permittivity": 9.95, "mean_longitudinal_optical_phonon_meV": 91}, "masses_of_one_band_and_valley_in_HSE06": {"electron": {"density_of_states": 0.2, "harmonic_mean": 0.2}, "hole": {"density_of_states": 1.4, "harmonic_mean": 0.51}}}, "run_times": ["HSE06 relaxation and search for lower electronic states in our DFT code, 3 runs (157 atoms): 26 to 47 s each on one H100.", "HSE06 in our DFT code: both charges' relaxations, the points of both curves, and the searches for lower electronic states (157 atoms): 221 s on one H100.", "HSE06 relaxation of the perfect supercell, and band edges in the primitive cell, in our DFT code (156 atoms): 19 s on one H200.", "HSE06 electron–phonon couplings with the band edges in our DFT code (157 atoms): 160 s on one H100.", "DD-r²SCAN in our DFT code: both charges' relaxations, the points of both curves, and the searches for lower electronic states (157 atoms): 290 s on one H100.", "DD-r²SCAN relaxation of the perfect supercell, and band edges in the primitive cell, in our DFT code (156 atoms): 17 s on one H200.", "HISS in our DFT code: both charges' relaxations, the points of both curves, and the searches for lower electronic states (157 atoms): 413 s on one H100.", "HISS relaxation of the perfect supercell, and band edges in the primitive cell, in our DFT code (156 atoms): 28 s on one H200.", "r²SCAN in our DFT code: both charges' relaxations, the points of both curves, and the searches for lower electronic states (157 atoms): 1,113 s on 32 vCPUs (AMD EPYC 9755).", "r²SCAN relaxation of the perfect supercell, and band edges in the primitive cell, in our DFT code (156 atoms): 12 s on one H200."]}